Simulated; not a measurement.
{"film": "Ni2Al3", "face": "Ni₂Al₃(10-11)", "precursor": "NiCl2", "co_reactants": ["AlI3", "H2"], "about": "A calculated cycle of thermal atomic layer deposition (ALD), in growth on one face of the film itself, so it says nothing of nucleation on another material. Its values are calculated, and use a measurement only where they say so. The precursor and the process may never have been tried, and volatility wasn't calculated. * marks an adsorbed species, (g) a gas and (s) a solid. Formulas show which atoms are joined, and no multiple bonds.", "caveat": "In rev-vdW-DF2's tests of this slab with Cl, CO and an adatom, a finer k-mesh than the energies' moved an energy of adsorption by up to 0.01 eV (0.9%), a wider cell (where the site was the same) by 0.01 eV (0.9%), and more held layers by 0.04 eV (2.9%), where the percentages are of those energies' mean size.", "series": ["Thermal ALD on Ni₂Al₃(10-11) with AlI3 and then H2, in which the metal's precursor changes", "Thermal ALD on Ni₂Al₃(10-11) from NiCl2, in which the co-reactant changes", "Thermal ALD from NiCl2 and AlI3 and then H2, in which the film or its face changes"], "conditions": "NiCl2 at 10 Pa for 2 s, then AlI3 at 100 Pa for 10 s, then H2 at 100 Pa for 10 s, each followed by 5 s in vacuum. Single NiCl2 units are in equilibrium with larger molecules, which are taken to land as such units with no barrier. Single AlI3 units are in equilibrium with larger molecules, which are taken to land as such units with no barrier.", "method": {"slab": "The slab was cut from the crystal at rev-vdW-DF2's lattice (a = 4.023, c = 4.895 Å), and is 8.5 Å thick, with its lowest 56% of atoms held and Al outermost. In rev-vdW-DF2 it had the lowest surface energy of 27 endings of 9 low-index faces that aren't polar, each in its smallest cell, at chemical potentials midway between those of the film's equilibria with its two neighbouring solids.", "dft": "Plane-wave PAW DFT in our DFT code. Each adsorbed fragment and each step was calculated alone on a slab about 11 to 14 Å wide. Learned potentials proposed poses and paths, and rev-vdW-DF2 gave the structures and the adsorbates' harmonic vibrations. r²SCAN+rVV10, optB88-vdW and RPBE are single points on those. optB88-vdW is close kin to rev-vdW-DF2, so their agreement shows little. RPBE has no dispersion, and can leave a molecule unbound on those structures, which acts as a false barrier to its landing, so its kinetics means little for bulky precursors.", "network": "The steps were listed by rule: the loss of each ligand, the scissions of small fragments, chosen transfers of H and of ligands, and the ways to volatile products. A step outside that list may be faster. A metal complex or silane that any of our cycles doses is taken only in the pose in which it lands, even where a step makes it on the face. Some have a form that is lower by 0.2 to about 2 eV, so such a step can be far too slow. The co-reactant by itself runs on all this cycle's steps, which depend on the precursor's ligands, so its own deposit, and whether growth counts as self-limited, can differ greatly between cycles on one face.", "rates": "Harmonic transition-state theory, on the adsorbates' own modes less a saddle's lowest, with those under 50 cm⁻¹ raised to that, and ideal gases with their full entropy. There's no tunnelling, and equivalent paths count once. Diffusion and a molecule's landing in its adsorbed state are assumed to have no barrier. An atom joins or leaves a solid, with no barrier, as a bare adatom. On a flat face a lone one usually lies well above the solid, so the last ligand may leave more easily at a real step or island. A metal atom can also do so with one of the face's O, as at a kink, and in a further run with one halogen. Either can give etching, which may or may not be real. Where DFT's layers of a compound film's own elements, or of Al or Zn, gather into islands, atoms also pass straight between those and the solids, which can speed etching as well as growth, though a step's values are a lone adatom's. Other atoms first have to leave theirs.", "simulation": "Our own mean-field rate equations, with 15 sites a nm² and nothing fitted to measurements, ran from the clean face for up to 100 cycles. Residues can go on building up for thousands, so even a growth that isn't marked as still changing may later fall, or stop. By-products never return, one with a metal, Si or B but no C or H leaves no faster than its vapour pressure in that functional allows (where it isn't also a reactant, and the calculated solids and 100 Pa of O2 can make it up; RPBE's is often many powers of ten above the others', and can give false etching), and the face keeps its structure. In a cycle, residues stay on top and block the face, and a solid that their chemical potentials favour is only noted. The precursor was also run by itself, on the steps that all its cycles on this face share, and once more with its metal's carbides, nitrides, oxides and phosphides free to grow and one atomic layer of the film within reach. Any carbon of its own can also become graphite, with no barrier, in a third such run, and in no other. In those three its own O, and its N except on a nitride, are crowded as its other fragments are. No other solid has a surface of its own, so the model can miss the growth of an oxide that ends a real window. The cycles ended sooner only where they repeated exactly, or were very slow to integrate. Any others are marked as still changing if their deposit varied by over 5% plus 0.005 atoms a nm² in the last 30, unless they swing. A swing's mean can depend on the time steps. The metal and each calculated compound of the film's two elements can grow, with no barrier to nucleation or to mixing, though a bare metal atom reaches a compound only through its pure solid, and one atomic layer of the earlier film can react in each cycle, or in the whole of a reactant's run by itself. Many windows rest on that depth. Bare foreign adatoms that are under 1e-20 a site name no solid, unless the face also holds islands of them, or bare carbon chains.", "crowding": "A fragment's binding weakens as in DFT's layers of it, or of one with the same two or more atoms other than H, and steeply beyond the densest, which a small cell can make too sharp for a large ligand. Any other, and NH3, is raised by the layer's spreading pressure times its van der Waals footprint, and if it's volatile by at most its binding. Any attraction in DFT's layers is left out, unless single atoms gather into islands. A gas with a calculated vapour pressure counts as volatile above 1e-4 Pa, a sharp switch that can itself start or stop the growth. Only this cycle's own layers lend their curves, so another cycle on this face may crowd the same fragment differently. A molecule that may lie on top of the layer takes almost no room, so one that evaporates slowly can pile up past a layer. A metal complex's saddle is raised as its reactants are, and any other by the mean of its two sides. There are no hydrogen bonds between unlike species, so NH3 and H2O are hindered too much. In 5678 of our rev-vdW-DF2 calculations of a fragment or a saddle in a layer of another, made after this rule was chosen, the mean rise was 0.52 eV, and 0.80 eV by this rule, whose mean error was 0.50 eV (77% of the rises' mean size). 40% of those layers were of O, CO, Cl or F, and 75% on pure metals. A full layer can jam, since a step's products need their whole size in it, which can give a false lack of growth. Growth can be very sensitive to those sizes: making one residue 7% smaller cut one cycle's a hundredfold, and giving fragments that differ only in H their own sizes, in place of one, moved some onsets by over 200 K, in several functionals alike. The model also assumes that H crowds only H, that bare metal atoms crowd only each other, that a co-reactant's own O, N, halogen, Si, B, Al or Zn species crowd only each other (but for O beside a halide or oxide precursor), and that all the rest crowd each other. In DFT's layers those groups do crowd each other. The assumption stands in for a real layer's defects and for reactions on top of it, so the groups' amounts can add up to more than a real face holds. One further run has a single group."}, "checks_against_measurements": ["This model missed our pass mark against published processes (70% of each outcome right, and temperatures within 50 K, better than guessing their median and 75% in order). So did an earlier version, whose cases guided its changes. It ran at its own doses, on flat faces, and is fitted to no case, but wasn't built blind to any. Growth counted, self-limited or not, at any temperature that the paper tried, unless one foreign solid stayed favoured. The figures are rev-vdW-DF2's. Its new cases are too few for a pass. Of 6 processes that grew the metal, it grew it in 3, but all of those are just old cases with one more dose. In 6 that grew an oxide or a nitride, it grew no metal, but nothing else either. For 7 precursors, its temperatures of decomposition were a mean 219 K from the published ones (42% of the absolute temperature; +162 K with its sign), or 120 K (23%; +40 K) if their carbon can become graphite, against 85 K for guessing their median. Many of the published ones are only upper bounds, and one is disputed. On the old cases, which are no test of the changes, it grew the metal in 19 of the 24 that did (RPBE in 4, and rev-vdW-DF2 in 2 if every adsorbate crowds every other), and wrongly in 3 of the 11 that didn't. It was off by 78 K (16%; +58 K) in 18 lowest reported temperatures of growth, against 47 K for guessing, and by 267 K (50%; +255 K) in 8 of decomposition, or 126 K (24%; +37 K) with graphite, against 86 K. Temperatures outside 50 to 650 °C count as those ends, and without graphite 9 of the 15 precursors didn't decompose below 650 °C. Most of the processes that grew the metal burn the ligands of Ru, Rh or Ir, and none confirms the model's growth from a chloride, or of a silicide or an aluminide.", "The model also missed our pass mark on published processes for Co, Cu, Ni, Pt, W and four nitrides, with no silicide or aluminide among them. They were listed beforehand, but the model was then changed after runs on closely related cycles, and a few weren't calculated. In rev-vdW-DF2 it grew the metal in 13 of 15 that did (7 if every adsorbate crowds every other, and 4 in RPBE), though two of those were only a Cu precursor's own decomposition. The count stayed at 13 until more of nitrogen's steps were added, which made it 14, but that came after these results had been seen, so the gain is no test. It grew the metal in just 2 of 12 more that had been set aside as poorer tests. It grew a conducting nitride in 2 of 10 that did, and only from 450 °C. Of 28 that gave an oxide, another nitride or nothing, it wrongly grew the conductor in 11 (4 with that crowding), and nothing in 14. With O₂ or O₃ as the only co-reactant, all 12 processes of Co, Cu, Ni and W really gave oxides, but it gave the metal in 7. It was off by a mean 122 K (23% of the absolute temperature; +89 K with its sign) in 11 lowest reported temperatures of growth, most of all on the nitrides, against 79 K for guessing their median. In 11 temperatures of decomposition, many only bounds and none on Cu or Ni, it was off by 264 K (51%; +264 K), or 135 K (26%; +84 K) with graphite, against 66 K. Those figures count as 650 °C the 2 that didn't grow below that, and the 7 that didn't decompose (1 with graphite).", "Against the tabulated enthalpies of 26 whole reactions of 12 precursors (halides, carbonyls and RuO₄), for each molecule of precursor, the mean absolute error was 1.57 eV (47% of the mean size) in rev-vdW-DF2, 1.59 (47%) in r²SCAN+rVV10, 1.94 (57%) in optB88-vdW and 1.76 (52%) in RPBE. Every one was too far uphill in every method, so the methods' spread doesn't show this error. VASP repeated three of them in all but RPBE, and was a further 0.05 to 0.36 eV uphill (2% to 13% of the error). In rev-vdW-DF2, 93 differences between them of over 0.3 eV (5.1 on average) were 15% off, and 95% had the right sign. So rev-vdW-DF2 missed our pass mark (0.5 eV and 15%). For 3 that burn two precursors' ligands, the mean absolute error was 5.53 eV (8.9% of the mean size) in rev-vdW-DF2, 4.46 (7.1%) in r²SCAN+rVV10, 5.67 (9.1%) in optB88-vdW and 4.88 (7.8%) in RPBE. So rev-vdW-DF2 missed our pass mark (the same).", "Against 15 barriers of small molecules on Ru, Rh, Ir and NiAl, derived from measurements (three are those of functionals that match molecular beams, one of them RPBE), the mean absolute error was 0.41 eV (46% of the mean size) in rev-vdW-DF2, 0.50 (55%) in r²SCAN+rVV10, 0.35 (39%) in optB88-vdW and 0.16 (18%) in RPBE. On average rev-vdW-DF2 put the 7 from the gas 0.56 eV (77%) too low, the 5 splittings on the surface 0.29 eV (31%) too low and the 3 recombinations 0.28 eV (22%) too high. In rev-vdW-DF2, 29 differences between them of over 0.2 eV (0.87 on average) were 58% off, and 86% had the right sign. So rev-vdW-DF2 missed our pass mark (0.2 eV and 25%, with differences under 50% off and 85% right in sign). RPBE met it. Trends between faces are barely tested. No measured case had a halogen, a precursor or a large ligand, or was on Mo or a silicide.", "Against 9 binding energies of H, O and small molecules on Ru, Rh and Ir, derived from measurements, the mean absolute error was 0.33 eV (29% of the mean size) in rev-vdW-DF2, 0.49 (43%) in r²SCAN+rVV10, 0.33 (29%) in optB88-vdW and 0.29 (25%) in RPBE. In rev-vdW-DF2, all of them were too strong. RPBE's error is mostly that of NH₃ and two alkanes, which it binds too weakly or not at all. In rev-vdW-DF2, 7 differences between them of over 0.2 eV (0.61 on average) were 25% off, and 100% had the right sign. So rev-vdW-DF2 missed our pass mark (0.2 eV and 25%, with differences under 50% off and 85% right in sign). Trends between faces are barely tested. No measured case had a halogen, a precursor or a large ligand, or was on Mo or a compound."], "this_network": {"fragments": 33, "steps": {"with a saddle": 38, "with no saddle on their lowest proposed path": 2, "with an estimated top": 3, "dropped, since a fragment of theirs falls apart by itself": 2, "left out for want of a value": 1}, "layers": 6, "left_out": ["AlI* + H* → Al* + HI*"]}, "how_steps_are_given": "Each functional's list is the reaction energy and the barrier (electronic, in eV), and log10 of the rate constant per second at 200, 300 and 400 °C. All are for the bare face, and count from reactants that lie apart, so crowding changes them. A rate is the constant times each reactant's coverage, and a landing's is for one site at its dose's pressure. The bonds and the prefactor are rev-vdW-DF2's, and the prefactor goes with the electronic barrier at 300 °C. The lists of fastest steps rank only scissions, chosen transfers and desorption, and not additions or most other reverse steps, which may be faster.", "cycle": {"simulation": "rev-vdW-DF2's at 175 °C", "outcome": "self-limited growth, off the film's composition", "its last cycle's balance for each Ni atom, to two figures, without traces but with side reactions, which an endless supply of gas can make huge": "3.9 [NiCl2]2(g) + 0.12 H2(g) → Ni(s) + 6.7 NiCl2(g) + 0.87 Cl2(g) + 0.25 HCl(g)", "doubt": "For its gases to leave at 175 °C, the model's crowding has to weaken their binding: NiCl2's by at least 3.9 eV and Cl2's by at least 4.4 eV. On a real face they may stay, or react in another way.", "route": "One closed route along that cycle's net flows, for one unit of Ni. Others run beside it, so its net reaction needn't be the balance. By rev-vdW-DF2's free energies, about 1e-5 Pa of each by-product would stop it, and the model lets none build up. On balance this route takes up no AlI3 and H2.", "net": {"reaction": "1/2 [NiCl2]2(g) → Ni(s) + Cl2(g)", "electronic energy, and free energy at 200, 300 and 400 °C with each gas at 1 bar, in eV": {"rev-vdW-DF2": [0.83, 0.7, 0.68, 0.66], "r²SCAN+rVV10": [1.28, 1.25, 1.23], "optB88-vdW": [0.93, 0.8, 0.78, 0.75], "RPBE": [1.18, 1.05, 1.03, 1.01]}, "by_other_methods": {"about": "Enthalpy at 298 K, partly from measurement. The gases and the solid's free atoms are in each method, in Gaussians, with rev-vdW-DF2's vibrations. The atoms condense by their elements' measured enthalpies of sublimation (CRC Handbook, 2000), and a compound forms from its elements in rev-vdW-DF2. It has no spin–orbit coupling, whose lowering of a heavy atom would put deposition further downhill. No rate or simulation uses it. Against the tabulated enthalpies of 12 reductions of gaseous halides and oxides by H₂, the mean absolute error was 0.46 eV (20% of the mean size) in ωB97M-V, 0.55 (23%) in ωB97M(2) and 0.35 (15%) in CCSD(T). So ωB97M-V missed our pass mark (0.5 eV and 15%). On the 26 reactions by which the slabs' methods were checked, the mean absolute error was 0.72 eV (21% of the mean size) in ωB97M-V, 0.85 (25%) in ωB97M(2) and 0.32 (9.4%) in CCSD(T). On the 3 that burn ligands, the mean absolute error was 1.68 eV (2.7% of the mean size) in ωB97M-V, 1.68 (2.7%) in ωB97M(2) and 0.32 (2.1%) in CCSD(T) (on the 1 that gave a value). No scored case had Rh or Ir. The double hybrid ωB97M(2) can break down on Ni and Co complexes: it gives 4.0 eV for Ni(CO)4 → Ni + 4 CO, over twice CCSD(T)'s 1.9. No scored case had Co.", "enthalpy_at_25_°C_eV": {"ωB97M-V": 1.36, "ωB97M(2)": 1.63}}}, "doses": [{"dose": "NiCl2", "sum": "1/2 [NiCl2]2(g) + 2 Cl* → NiCl2* + Cl2(g)", "steps": [{"step": "[NiCl2]2(g) → 2 NiCl2*", "times": "1/2", "rev-vdW-DF2": [-9.94, 0.0, 3.5, 2.4, 1.1], "r²SCAN+rVV10": [0.0], "optB88-vdW": [-10.05, 0.0, 3.4, 2.2, 0.9], "RPBE": [-8.45, 0.0, 0.0, -1.1, -2.0]}, {"step": "2 Cl* → Cl2(g)", "note": "No minimum was found for Cl2*, whose pieces stand for it.", "rev-vdW-DF2": [5.87, 5.87, -46.6, -35.9, -28.3], "r²SCAN+rVV10": [6.28, 6.28, -51.1, -39.5, -31.5], "optB88-vdW": [5.97, 5.97, -47.7, -36.8, -29.1], "RPBE": [5.38, 5.38, -41.5, -31.6, -24.7], "log10_prefactor": 15.7}]}, {"dose": "H2", "sum": "NiCl2* → Ni(s) + 2 Cl*", "steps": [{"step": "NiCl2* → NiCl* + Cl*", "rev-vdW-DF2": [-0.26, 0.12, 11.2, 11.5, 11.6], "r²SCAN+rVV10": [-0.16, 0.2, 10.4, 10.8, 11.0], "optB88-vdW": [-0.26, 0.1, 11.4, 11.6, 11.7], "RPBE": [-0.29, 0.12, 11.3, 11.5, 11.6], "bonds_at_the_saddle": "Ni–Cl 2.96 Å", "log10_prefactor": 12.5}, {"step": "NiCl* → Ni* + Cl*", "rev-vdW-DF2": [0.13, 0.33, 9.1, 9.7, 10.1], "r²SCAN+rVV10": [0.29, 0.45, 7.8, 8.6, 9.2], "optB88-vdW": [0.11, 0.31, 9.3, 9.8, 10.3], "RPBE": [0.12, 0.35, 8.9, 9.5, 10.0], "bonds_at_the_saddle": "Ni–Cl 3.02 Å", "log10_prefactor": 12.6}, {"step": "Ni* → Ni(s)", "reaction_energy_eV": {"rev-vdW-DF2": 0.06, "r²SCAN+rVV10": -0.2, "optB88-vdW": 0.13, "RPBE": 0.2}}]}]}, "competing_reactions": {"fastest_steps_of_each_reactant_and_ligand": {"NiCl2*": [{"step": "NiCl2* → NiCl* + Cl*", "values": "as above"}, {"step": "NiCl2* + AlI2* → AlClI2* + NiCl*", "note": "Its lowest proposed path had no saddle. Any further barrier is the height of a pose on that path over the lowest one.", "rev-vdW-DF2": [-0.33, 0.48, 7.0, 7.9, 8.5], "r²SCAN+rVV10": [-0.32, 0.52, 6.5, 7.5, 8.2], "optB88-vdW": [-0.34, 0.53, 6.4, 7.4, 8.1], "RPBE": [-0.23, 0.96, 1.9, 3.7, 4.9], "log10_prefactor": 12.1}, {"step": "NiCl2* + Al* → AlCl* + NiCl*", "note": "Its top is the highest of several saddles.", "rev-vdW-DF2": [0.08, 0.78, 4.4, 5.8, 6.9], "r²SCAN+rVV10": [0.18, 0.93, 2.8, 4.5, 5.8], "optB88-vdW": [0.07, 0.77, 4.5, 5.9, 6.9], "RPBE": [-0.17, 0.84, 3.7, 5.3, 6.4], "bonds_at_the_saddle": "Ni–Cl 2.16 Å, Cl–Al 3.46 Å", "log10_prefactor": 12.7}, {"step": "NiCl2* → NiCl2(g)", "rev-vdW-DF2": [5.51, 5.51, -41.1, -31.1, -24.0], "r²SCAN+rVV10": [5.36, 5.36, -39.6, -29.8, -22.9], "optB88-vdW": [5.55, 5.55, -41.6, -31.4, -24.3], "RPBE": [4.56, 4.56, -31.0, -22.7, -16.9], "log10_prefactor": 17.4}], "AlI3*": [{"step": "AlI3* → AlI2* + I*, with no saddle by assumption", "note": "Many starts of AlI3* fell apart as they relaxed on the learned potential PET-MAD, so the simulation lets it split and rejoin with no saddle, beside any path that has one. DFT didn't test that.", "reaction_energy_eV": {"rev-vdW-DF2": -0.09, "r²SCAN+rVV10": -0.03, "optB88-vdW": -0.08, "RPBE": -0.24}}, {"step": "AlI3* → AlI2* + I*", "rev-vdW-DF2": [-0.09, 0.25, 10.2, 10.7, 11.0], "r²SCAN+rVV10": [-0.03, 0.33, 9.4, 10.0, 10.4], "optB88-vdW": [-0.08, 0.26, 10.1, 10.6, 10.9], "RPBE": [-0.24, 0.26, 10.1, 10.6, 10.9], "bonds_at_the_saddle": "Al–I 3.53 Å", "log10_prefactor": 12.9}, {"step": "AlI3* + NiCl2* → AlClI3* + NiCl*", "note": "In DFT further bonds parted beyond its top.", "rev-vdW-DF2": [0.28, 1.08, 1.2, 3.2, 4.6], "r²SCAN+rVV10": [0.47, 1.3, -1.2, 1.2, 2.9], "optB88-vdW": [0.28, 1.08, 1.2, 3.2, 4.6], "RPBE": [0.55, 1.47, -3.0, -0.2, 1.7], "bonds_at_the_saddle": "Ni–Cl 3.24 Å, Al–Cl 2.21 Å", "log10_prefactor": 12.7}, {"step": "AlI3* → AlI3(g)", "rev-vdW-DF2": [2.92, 2.92, -13.2, -8.0, -4.3], "r²SCAN+rVV10": [3.02, 3.02, -14.2, -8.8, -5.0], "optB88-vdW": [3.01, 3.01, -14.1, -8.7, -5.0], "RPBE": [1.97, 1.97, -3.0, 0.5, 2.9], "log10_prefactor": 17.8}], "H2*": [{"step": "H2* → H2(g)", "rev-vdW-DF2": [0.05, 0.05, 11.5, 11.4, 11.3], "r²SCAN+rVV10": [0.05, 0.05, 11.5, 11.4, 11.3], "optB88-vdW": [0.06, 0.06, 11.3, 11.3, 11.2], "RPBE": [-0.01, 0.0, 12.1, 11.9, 11.8], "log10_prefactor": 11.8}, {"step": "H2* → 2 H*", "rev-vdW-DF2": [-0.8, 0.24, 8.2, 8.4, 8.6], "r²SCAN+rVV10": [-0.92, 0.27, 7.9, 8.2, 8.4], "optB88-vdW": [-0.87, 0.26, 8.0, 8.3, 8.5], "RPBE": [-0.73, 0.32, 7.3, 7.7, 8.0], "bonds_at_the_saddle": "H–H 0.92 Å", "log10_prefactor": 10.6}, {"step": "H2* + Cl* → HCl* + H*", "rev-vdW-DF2": [1.42, 1.42, -4.8, -2.3, -0.6], "r²SCAN+rVV10": [1.46, 1.46, -5.1, -2.6, -0.8], "optB88-vdW": [1.46, 1.46, -5.2, -1.0], "RPBE": [1.41, 1.42, -5.1, -2.6, -0.9], "bonds_at_the_saddle": "H–H 1.30 Å, H–Cl 1.41 Å", "log10_prefactor": 10.2}]}, "the_precursor_alone": {"about": "One dose and purge of the precursor on the clean face at 400 °C, in rev-vdW-DF2's simulation.", "gases_given_off_less_taken_up_per_nm2": {"NiCl2(g)": -31, "Cl2(g)": 16, "AlCl3(g)": 5.8, "[NiCl2]2(g)": -0.11}, "left_on_each_nm2": {"Ni*": 12, "NiCl2*": 3.7, "AlCl3*": 1.8, "Cl*": 0.48}, "doubt": "For its gases to leave at 400 °C, the model's crowding has to weaken their binding: Cl2's by at least 3.7 eV. On a real face they may stay, or react in another way.", "one_of_its_routes": "NiCl2(g) → Ni(s) + Cl2(g)", "steps": [{"step": "NiCl2(g) → NiCl2*", "rev-vdW-DF2": [-5.51, 0.0, 3.4, 3.8, 3.8], "r²SCAN+rVV10": [-5.36, 0.0, 3.2, 3.8, 3.8], "optB88-vdW": [-5.55, 0.0, 3.5, 3.8, 3.8], "RPBE": [-4.56, 0.0, 3.9, 3.8, 3.8]}, {"step": "NiCl2* → NiCl* + Cl*", "values": "as above"}, {"step": "NiCl* → Ni* + Cl*", "values": "as above"}, {"step": "2 Cl* → Cl2(g)", "values": "as above"}, {"step": "Ni* → Ni(s)", "values": "as above"}]}, "by_thermodynamics": {"about": "Each reactant's most favourable overall reaction by itself or with the film, whatever its rate, among the calculated solids and this network's gases, by rev-vdW-DF2's free energy at 300 °C.", "NiCl2": {"reaction": "5/3 Ni2Al3(s) + NiCl2(g) → 2/3 AlCl3(s) + 13/3 NiAl(s)", "electronic energy, and free energy at 200, 300 and 400 °C with each gas at 1 bar, in eV": {"rev-vdW-DF2": [-4.76, -3.83, -3.65, -3.47], "r²SCAN+rVV10": [-4.65, -3.72, -3.53, -3.35], "optB88-vdW": [-4.7, -3.77, -3.58, -3.4], "RPBE": [-3.49, -2.56, -2.38, -2.2]}, "agreement": "The functionals agree on the sign at 300 °C, where they differ by up to 1.27 eV, or 39% of its mean size."}, "AlI3": "none", "H2": "none"}, "decomposition_in_the_gas": {"method": "Single points in Gaussian bases in our DFT code, on PBE0-D3(BJ) structures, for the single steps that a search with the learned potential OrbMol-v2 found likeliest. Saddles have transition-state theory's rates, and bonds that break without one a ceiling, from rejoining at every collision. The rates are for 10 Pa of the vapour in 100 Pa of N2, and are forward ones alone, so less is lost where the products rejoin. Surfaces, chains and routes of several steps aren't counted, and can be far faster. Against 5 measured rates of silanes' and aluminium alkyls' eliminations at high pressure, the rates were off by a mean factor of 18.1 in ωB97M-V, 19.8 in PBE0-D3(BJ) and 86.0 in r²SCAN-D4. As free-energy barriers, in ωB97M-V, 8 differences between them of over 0.2 eV (0.68 on average) were 29% off, and 100% had the right sign. So ωB97M-V missed our pass mark (tenfold, with differences under 50% off and 85% right in sign). No transition metal's rate was checked, nor the slowing at low pressure. These rates aren't in the simulation.", "NiCl2": {"fastest_at_400_°C": "NiCl2 → NiCl + Cl", "doubts": ["These are the rates of the route through single NiCl2 alone, and neither the vapour's rate nor a ceiling on it: at 300 °C it's mostly oligomers, which may decompose far faster by themselves."], "log10 of the calculated channels' forward rate per second at 200, 300 and 400 °C": {"ωB97M-V": [-29.8, -21.9, -16.8], "PBE0-D3(BJ)": [-31.4, -23.2, -17.9], "r²SCAN-D4": [-35.1, -26.2, -20.6], "ωB97M(2)": [-28.6, -20.9, -16.0], "CCSD(T)": [-32.5, -24.1, -18.7]}, "notes_on_the_results": {"doubts": ["The splitting of Ni2Cl4 isn't counted as decomposition. In ωB97M-V, under 0.1% of the formula units in 10 Pa are single NiCl2 at 100 °C, and 96.7% at 400 °C. The total lacks their reactions with each other, and the oligomers' own channels."]}}, "AlI3": {"fastest_at_400_°C": "AlI3 → AlI2 + I", "log10 of a ceiling on the calculated channels' forward rate per second at 200, 300 and 400 °C": {"ωB97M-V": [-21.0, -15.3, -11.3], "PBE0-D3(BJ)": [-20.9, -15.2, -11.2], "r²SCAN-D4": [-20.4, -14.8, -10.9], "ωB97M(2)": [-22.0, -16.1, -12.0], "CCSD(T)": [-21.9, -16.1, -12.0]}, "notes_on_the_results": {"doubts": ["The splitting of Al2I6 isn't counted as decomposition. In ωB97M-V, 14.1% of the formula units in 10 Pa are single AlI3 at 100 °C, and 100% at 400 °C. The total lacks their reactions with each other, and the oligomers' own channels."]}}, "H2": {"fastest_at_400_°C": "H2 → 2 H", "log10 of a ceiling on the calculated channels' forward rate per second at 200, 300 and 400 °C": {"ωB97M-V": [-39.8, -31.6, -25.8], "PBE0-D3(BJ)": [-38.0, -30.1, -24.5], "r²SCAN-D4": [-39.4, -31.3, -25.6], "ωB97M(2)": [-39.8, -31.6, -25.8], "CCSD(T)": [-40.2, -31.9, -26.1]}}}}, "simulated_growth": {"about": "Simulated every 25 °C. Growth is the metal's atoms a nm² in the last cycle, and counts from 0.15. It's unlimited, as in chemical vapour deposition, if it's over 30 or if a dose of the precursor by itself still deposits over a quarter as much after 200 to 1,900 s of it, on the shared steps, which lack any traps or routes that this cycle's add. That deposit may then still be changing, by tenfold or more. What one reactant deposits otherwise is named at about that share, and etching is a net loss of the metal. Such rates assume an endless supply of gas. Self-limited growth needn't be saturated, since the cycle may clear the residues that stop a reactant by itself. A window is where growth is self-limited, the metal's share of the deposit is within 9 at.% of the film's, the precursor doesn't go on depositing with its residues, and no foreign solid is named. One is named only if it's favoured at the end of every dose (in unlimited growth, of the precursor's), among the elements and the incomplete set of compounds, nearly all binary, that were calculated. The face also has to hold over one atom a nm² of each of its foreign elements, even if only in whole ligands, so a solid may be favoured within a window too. Of several, the one that gains most for each of its atoms is named, though another may be more stable. All four functionals put every checked deposition from a halide, a carbonyl or RuO4 too far uphill, by about half of its enthalpy's mean size, so a lack of growth, or etching, may be false even where they agree.", "doubt": "For this halide the functionals may err downhill. rev-vdW-DF2's enthalpy of NiCl2(g) → Ni(s) + Cl2(g) at 25 °C is 0.29 eV, 63% under CCSD(T)'s 0.78 (which uses the metal's measured sublimation), and optB88-vdW's is near it. So their growth, above all by the precursor alone, may be false or begin too cold. Any metal from the precursor by itself grows at this compound face's rates, though it would soon cover the face, so such growth may be false. In rev-vdW-DF2 NiCl2's dose is over 10,000 times its vapour pressure at 50 to 275 °C, so it would probably just condense there. The model doesn't let it, so any growth there may be false.", "rev-vdW-DF2": {"outcomes": {"50 °C": "no growth of Ni2Al3, with solid AlCl3 favoured", "75 to 150 °C": "no growth of Ni2Al3", "175 °C": "self-limited growth, off the film's composition", "200 to 300 °C": "unlimited growth, off the film's composition, with solid NiCl2 favoured", "325 to 525 °C": "unlimited growth, off the film's composition", "550 to 650 °C": "unlimited growth, off the film's composition; a dose converts or removes nearly all of the main solid within reach, so the amounts may depend on that assumed depth"}, "°C": [100, 150, 200, 250, 300, 350, 400], "Ni in a cycle": [0, -0.0054, 0.32, 0.41, 1.1, 7.7, 16], "Al in a cycle": [0, -0.014, 0, 0, 0, 0, 0], "Ni from the precursor alone": [0, 0.0065, 0.22, 0.39, 0.94, 7.4, 15], "at_150_°C_where_the_cycles_give_no_growth": {"left_on_each_nm2": {"Ni*": 8.0, "NiCl2*": 4.8, "NiI2*": 3.1, "Cl*": 0.17}, "most_limiting_step": "None was found within a few cycles, but making 2 Cl* → Cl2(g) ten times faster both ways helps later. Over the last 20 of 200 more cycles the mean growth is 0.031 with that haste, and 0.00013 without. No other step was followed so long."}}, "r²SCAN+rVV10": {"outcomes": {"50 to 125 °C": "no growth of Ni2Al3", "150 to 275 °C": "no growth of Ni2Al3, with solid NiCl2 favoured", "300 to 375 °C": "no growth of Ni2Al3", "400 to 550 °C": "self-limited growth, off the film's composition", "575 to 650 °C": "self-limited growth, off the film's composition; a dose converts or removes nearly all of the main solid within reach, so the amounts may depend on that assumed depth"}, "°C": [100, 150, 200, 250, 300, 350, 400], "Ni in a cycle": [0, 0.01, 0.0064, 0, 0.035, 0.076, 0.17], "Al in a cycle": [0, -0.0071, 0, 0, -0.0081, 0, 0], "Ni from the precursor alone": [0, 0, -0.029, -0.013, 0.01, 0, 0], "still_changing_in_the_last_cycle": "125, 200 to 275 and 325 °C", "earlier_cycles_that_did_grow_where_the_last_doesn't,_if_ten_or_more": {"350 °C": 16}, "at_375_°C_where_the_cycles_give_no_growth": {"left_on_each_nm2": {"Ni*": 8.1, "NiCl2*": 3.7, "NiI2*": 3.3, "Cl*": 0.21}, "most_limiting_step": "Cl* + H* → HCl*, in the dose and purge of H2. Its barrier on the bare face is 2.39 eV. Made ten times faster both ways, it raises the growth a few cycles later from 0.12 to 0.26, the most of 9 tried that pile up no residue. Over the last 20 of 200 more cycles the mean growth is 0.26 with that haste, and 0.12 without."}}, "optB88-vdW": {"outcomes": {"50 °C": "no growth of Ni2Al3, with solid AlCl3 favoured", "75 to 125 °C": "no growth of Ni2Al3", "150 to 200 °C": "no growth of Ni2Al3, with solid NiCl2 favoured", "225 to 250 °C": "no growth of Ni2Al3", "275 to 300 °C": "unlimited growth, off the film's composition, with solid NiCl2 favoured", "325 to 525 °C": "unlimited growth, off the film's composition", "550 to 650 °C": "unlimited growth, off the film's composition; a dose converts or removes nearly all of the main solid within reach, so the amounts may depend on that assumed depth"}, "°C": [100, 150, 200, 250, 300, 350, 400], "Ni in a cycle": [0, 0, 0.056, 0.11, 0.44, 1.6], "Al in a cycle": [0, -0.0061, 0, 0, 0, 0, 0], "Ni from the precursor alone": [0, -0.028, 0.057, 0.1, 0.33, 2.3], "still_changing_in_the_last_cycle": "150 °C", "at_250_°C_where_the_cycles_give_no_growth": {"left_on_each_nm2": {"Ni*": 12, "NiCl2*": 4.1, "NiI2*": 3.1, "Cl*": 0.61}, "most_limiting_step": "2 Cl* → Cl2(g), in the dose and purge of NiCl2. Its barrier on the bare face is 5.97 eV. Made ten times faster both ways, it raises the growth a few cycles later from 0.11 to 0.28, the most of 9 tried that pile up no residue. Over the last 20 of 200 more cycles the mean growth is 0.27 with that haste, and 0.11 without."}}, "RPBE": {"outcomes": {"50 °C": "no growth of Ni2Al3, with solid AlCl3 favoured", "75 to 400 °C": "no growth of Ni2Al3", "425 to 475 °C": "self-limited growth, off the film's composition", "500 to 600 °C": "self-limited growth, off the film's composition; a dose converts or removes nearly all of the main solid within reach, so the amounts may depend on that assumed depth", "625 °C": "no growth of Ni2Al3; a dose converts or removes nearly all of the main solid within reach, so the amounts may depend on that assumed depth", "650 °C": "etching; a dose converts or removes nearly all of the main solid within reach, so the amounts may depend on that assumed depth"}, "°C": [100, 150, 200, 250, 300, 350, 400], "Ni in a cycle": [0, 0, 0, 0, 0, 0.016, 0.099], "Al in a cycle": [0, -0.014, 0, 0, 0, 0, 0.026], "Ni from the precursor alone": [-0.011, 0, 0, 0, 0, 0, 0], "still_changing_in_the_last_cycle": "100 and 150 to 175 °C", "where_the_film_loses_almost_only_Al,_which_can't_last": "50 °C", "at_400_°C_where_the_cycles_give_no_growth": {"left_on_each_nm2": {"Ni*": 12, "NiCl2*": 3.5, "NiI2*": 2.5, "NiI*": 0.94}, "most_limiting_step": "NiCl2* + H* → NiCl* + HCl*, in the dose and purge of H2. Its barrier on the bare face is 1.93 eV. Made ten times faster both ways, it raises the growth a few cycles later from 0.099 to 0.43, the most of 17 tried that pile up no residue. Over the last 20 of 200 more cycles the mean growth is 0.43 with that haste, and 0.098 without."}}, "rev-vdW-DF2, if every adsorbate crowds every other": {"50 °C": "no growth of Ni2Al3, with solid AlCl3 favoured", "75 to 175 °C": "no growth of Ni2Al3", "200 to 300 °C": "unlimited growth, off the film's composition, with solid NiCl2 favoured", "325 to 550 °C": "unlimited growth, off the film's composition", "575 to 650 °C": "unlimited growth, off the film's composition; a dose converts or removes nearly all of the main solid within reach, so the amounts may depend on that assumed depth"}, "rev-vdW-DF2, if a metal atom can join or leave the film with one halogen, as at a kink": {"50 °C": "no growth of Ni2Al3, with solid AlCl3 favoured", "75 to 100 °C": "no growth of Ni2Al3", "125 to 150 °C": "no growth of Ni2Al3, with solid NiCl2 favoured", "175 to 300 °C": "unlimited growth, off the film's composition, with solid NiCl2 favoured", "325 to 525 °C": "unlimited growth, off the film's composition", "550 to 650 °C": "unlimited growth, off the film's composition; a dose converts or removes nearly all of the main solid within reach, so the amounts may depend on that assumed depth"}}, "one_simulated_cycle": {"about": "Cycle 100 of rev-vdW-DF2's simulation at 175 °C, on each nm². Only the largest amounts are given.", "doses": [{"dose": "NiCl2", "gases_given_off_less_taken_up": {"NiCl2(g)": 0.94, "[NiCl2]2(g)": -0.61, "Cl2(g)": 0.14, "H2(g)": 0.0077}, "left_after_its_purge": {"Ni*": 12, "NiCl2*": 4.6, "NiI2*": 3.1, "Cl*": 0.54}, "change_in_solids": {}}, {"dose": "AlI3", "gases_given_off_less_taken_up": {"NiCl2(g)": 0.089}, "left_after_its_purge": {"Ni*": 12, "NiCl2*": 4.4, "NiI2*": 3.1, "Cl*": 0.68}, "change_in_solids": {"Ni(s)": 0.071}}, {"dose": "H2", "gases_given_off_less_taken_up": {"HCl(g)": 0.038, "H2(g)": -0.03, "NiCl2(g)": 0.027}, "left_after_its_purge": {"Ni*": 12, "NiCl2*": 4.3, "NiI2*": 3.1, "Cl*": 0.79}, "change_in_solids": {"Ni(s)": 0.074}}]}, "simulated_window_up_to_400_°C": {"rev-vdW-DF2": "none", "r²SCAN+rVV10": "none", "optB88-vdW": "none", "RPBE": "none", "agreement": "No functional has one.", "rev-vdW-DF2, if every adsorbate crowds every other": "none", "rev-vdW-DF2, if the steps whose tops weren't found have no barrier": "none", "rev-vdW-DF2, if a metal atom can join or leave the film with one halogen, as at a kink": "none", "self-limited growth, without the window's other conditions": {"rev-vdW-DF2": "175 °C", "r²SCAN+rVV10": "400 °C", "optB88-vdW": "none", "RPBE": "none"}}}